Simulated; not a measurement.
{"formula": "CeAl2", "space_group": "Fd-3m", "property": "the elastic constants, and the bulk, shear and Young's moduli", "method": {"name": "small strains, starting from the crystal as relaxed in RPBE", "program": "our DFT code", "run_in": "RPBE", "as_run": ["Our DFT code strained the relaxed crystal, in RPBE."], "in_general": "The cell is strained slightly along each independent direction, its atoms are relaxed, and the elastic constants are read from the stresses, in the ground state's own method and magnetic order. The moduli are Hill's means for a dense polycrystal at 0 K. They say how a perfect crystal gives at first, and nothing of when it yields or breaks. Our DFT code, VASP or ABINIT gives the forces and stresses, and our own scripts fit the constants to them. Outside our DFT code they also relax the atoms, and they correct VASP's stress for its cutoff."}, "notes": ["Our DFT code strained the relaxed crystal, in RPBE."], "values": {"bulk_modulus_in_GPa": 68, "shear_modulus_in_GPa": 48, "Young's_modulus_in_GPa": 117}, "structure": {"origin_choice": 2, "cell": {"a": 8.026}, "sites": [["Ce", "8a", 0.125, 0.125, 0.125], ["Al", "16d", 0.5, 0.5, 0.5]], "relaxed_in": "RPBE", "starting_structure": "a measured one from the Crystallography Open Database"}, "notes_on_the_results": {"notes": ["Elastic constants in GPa (atoms relaxed under strains of about 2%): C₁₁ = 144, C₁₂ = 29.6, C₄₄ = 43.1.", "A polycrystal, by Hill's mean: bulk modulus 67.7 GPa, shear modulus 48.2 GPa, Young's modulus 117 GPa, Poisson's ratio 0.21."]}, "run_times": {"this_calculation": ["Our DFT code, RPBE relaxation in a fixed cell for the elastic constants, 3 runs (6 atoms, 12×12×12 k-mesh, spin-polarised): from 18 s (1 step) to 4.1 min (3 steps) on 16 vCPUs, summing to 4.9 min."]}}